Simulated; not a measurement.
{"formula": "Ga2SbAs", "space_group": "P-4m2", "property": "core-level shift in X-ray photoemission", "of": {"line": "As 3d", "reference": "arsenic, in space group 166"}, "method": {"name": "r²SCAN without spin–orbit coupling, with a core electron taken out of one atom in a supercell of 32 atoms, and the valence electrons relaxed (ΔSCF). Our own script subtracts the reference crystal's result", "program": "VASP 6.6.1, with our DFT code and pydefect 0.10.1 for a charged supercell's images", "known_error": "In our tests on 31 lines of mostly covalent crystals with a gap and no oxygen or halogen, it missed the measured shifts by 0.3 eV on average, usually too high, and by about 0.9 in diamond, AlN and ZnS, while in ionic oxides most shifts were about 1 eV too high."}, "notes": ["The hole leaves the supercell charged. The screening part includes a correction of +0.16 eV for its periodic images, with the electrons' permittivity of 14.2 to 14.4 that our DFT code gives in r²SCAN.", "Counted from the valence band's top, as the known error's measurements of such crystals are too, a shift tells as much of that top as of the atom's charge. Counted from the Fermi level, as most spectra are, the line would lie higher by up to that top's real distance from the conduction band. The top is r²SCAN's, whose error differs between kinds of state, so a small shift between two crystals with unlike tops may be the functional's.", "If the valence band's top is mainly of the p states of Sb, spin–orbit coupling would raise it, and the shift with it, by tenths of an eV.", "A positive shift is a higher binding energy than the reference's. The initial-state part is from the level's depth in the ground state, and the screening part is positive where the hole is screened less well than in the reference. Satellites, vibrations and surfaces are left out.", "The level's depth is from the crystal's own cell, and the screening part from two runs of the supercell with the same settings, with the hole and without. There the hole's atom is a species of its own, and the others may have softer PAW files.", "The reference was calculated at its measured structure.", "The remaining notes are on the crystal's structure and ground state.", "The ground state's two gaps alone don't show whether spin–orbit coupling has inverted the bands.", "With spin–orbit coupling a gap in r²SCAN+rVV10 is usually too narrow, unless the bands are inverted, so it needn't be nearer the real one than the gap without."], "caution": "Some of these results are doubtful; see the notes after them.", "structure": {"cell": {"a": 4.157, "c": 5.88}, "sites": [["Ga", "2g", 0, 0.5, 0.2672], ["Sb", "1a", 0, 0, 0], ["As", "1c", 0.5, 0.5, 0.5]], "relaxed_in": "r²SCAN+rVV10", "starting_structure": "an ordered model of a disordered alloy, made by putting other elements into a structure from the Materials Project or the Crystallography Open Database and relaxing it with the learned potential PET-OMat"}, "values": {"binding_energy_from_the_valence_band_top_eV": 40.8, "binding_energy_shift_eV": -0.9, "initial_state_part_eV": -1.05, "screening_part_eV": 0.15, "counted_from": "the valence band's top", "reference_counted_from": "the Fermi level"}, "ground_state": {"method": "r²SCAN+rVV10", "program": "our DFT code", "energy_above_hull_meV_per_atom": 35, "magnetic_order": "none"}, "notes_on_the_results": {"notes": ["In the supercell of the reference, arsenic, the hole raises the Fermi level by 0.2 eV, so these energies may all be too low by up to that much.", "The remaining notes are on the crystal's structure and ground state.", "In r²SCAN+rVV10, a gap as narrow as this crystal's is often half the real one, or less."]}, "run_times": {"this_property": ["Our DFT code, r²SCAN DFPT permittivity and Born charges with their ground state (4 atoms, 294 k-points, 2,816-point k-mesh for the density and further k-points of its own for the field's response): 2.5 min on 4 vCPUs (AMD EPYC).", "pydefect, image-charge correction: 2 s on 4 vCPUs (AMD EPYC).", "Its runs, timed or not, include those on its reference."]}}